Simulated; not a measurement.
{"formula": "Ba3TaAs3O", "space_group": "Pnma", "property": "band gap", "method": {"name": "HSE06, without phonons or spin–orbit coupling, but for the values that name the coupling", "program": "dft", "known_error": "In our tests on 150 semiconductors to which it gave 1 to 4 eV, HSE06 missed the measured gap by 0.3 eV on average, and was up to about 1 eV too narrow in ionic ones."}, "notes": ["HSE06's band edges were sought on its k-mesh, at points where the ground state's bands lie at or near their edges, and where its own levels pointed to a narrower gap. So a place that symmetry doesn't fix is usually taken from those bands, and is only rough.", "The change that spin–orbit coupling makes to the gap is from HSE06 made self-consistent with it.", "Coordinates of k are in the reciprocal axes of the conventional cell."], "values": {"band_gap_eV": 1.64, "gap_type": "indirect", "valence_top_at": "Γ", "conduction_bottom_at": "near k = (0, 0.37, 0.16)", "least_direct_gap_eV": 1.68, "least_direct_gap_at": "near k = (0, 0.33, 0)", "band_gap_with_spin_orbit_eV": 1.61, "least_direct_gap_with_spin_orbit_eV": 1.65}, "structure": {"cell": {"a": 6.747, "b": 11.113, "c": 13.498}, "sites": [["Ba", "4c", 0.2228, 0.25, 0.1267], ["Ba", "8d", 0.2433, 0.546, 0.3681], ["Ta", "4c", 0.162, 0.25, 0.545], ["As", "4c", 0.2238, 0.25, 0.3656], ["As", "8d", 0.2355, 0.5558, 0.1169], ["O", "4c", 0.3864, 0.25, 0.9464]], "relaxed_in": "r²SCAN+rVV10", "starting_structure": "a measured one from the Crystallography Open Database"}, "ground_state": {"method": "r²SCAN+rVV10", "program": "dft", "energy_above_hull_meV_per_atom": 0, "band_gap_eV": 1.33, "band_gap_with_spin_orbit_eV": 1.31, "magnetic_order": "none"}, "notes_on_the_results": {"notes": ["At their nearest, the two edges' k-points lie 0.22 Å⁻¹ apart."]}, "run_times": {"this_property": ["HSE06 single point with band energies, 2 runs (32 atoms, 4 k-points): 35 s (bands at 2 k-points) and 64 s (bands at 8 k-points) on 32 vCPUs (AMD EPYC).", "HSE06+SOC single point with band energies (32 atoms, 4 k-points, bands at 2 k-points): 11 min on 32 vCPUs (Intel Xeon).", "Together these used 6.7 vCPU-hours."]}}